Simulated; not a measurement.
{"formula": "ZnGa5Al4", "space_group": "I4", "property": "plasma frequency and Fermi velocity", "method": {"name": "r²SCAN", "program": "The DFT code and BoltzTraP2 26.3.1", "known_error": "In our tests on 28 metals, its plasma frequencies missed the measured ones by 13% in the median and were mostly too high, most of all in the magnets Fe and FeSn, at 1.7 and 2.6 times the measured."}, "notes": ["BoltzTraP2 interpolated the bands from 1272 irreducible k-points. The sums over the Fermi surface are at 300 K, without spin–orbit coupling. The plasma frequency is Drude's, unscreened. All electrons are taken to have one mean free path λ, which isn't calculated. Correlations that make electrons heavier are left out."], "values": {"plasma_frequency_eV": 7.07, "rms_fermi_velocity_1e5_m_per_s": 9.69, "resistivity_times_mean_free_path_1e-16_ohm_m2": 10.2, "lowest_plasma_frequency_eV": 6.91, "highest_plasma_frequency_eV": 7.38, "resistivity_times_mean_free_path_along_best_axis_1e-16_ohm_m2": 9.42, "resistivity_times_mean_free_path_along_worst_axis_1e-16_ohm_m2": 10.7}, "structure": {"cell": {"a": 7.986, "c": 5.627}, "sites": [["Zn", "2a", 0, 0, 0], ["Ga", "2a", 0, 0, 0.4493], ["Ga", "8c", 0.0641, 0.2982, 0.2205], ["Al", "8c", 0.0899, 0.2523, 0.7272]], "relaxed_in": "r²SCAN", "starting_structure": "a calculated one from the Alexandria database"}, "ground_state": {"method": "r²SCAN", "program": "dft", "energy_above_hull_meV_per_atom": 141, "magnetic_order": "none"}, "notes_on_the_results": {"notes": ["The plasma frequency is 6.91 eV in the ab plane and 7.38 along c, with a root mean square of 7.07. On their own k-mesh, these sums have 0.37 states per eV and atom at the Fermi level.", "The resistivity times λ is 10.7 × 10⁻¹⁶ Ω m² in the ab plane and 9.42 along c, with a harmonic mean of 10.2."]}, "run_times": {"this_property": ["r²SCAN single point with band energies (10 atoms, 256 k-points, bands at 60 k-points): 39 s on 4 vCPUs (Intel Xeon).", "r²SCAN single point with band energies, 6 runs (10 atoms, 256 k-points): from 21 s (bands at 414 k-points) to 48 s (bands at 1,272 k-points) on 16 vCPUs (Intel Xeon), summing to 3.0 min.", "BoltzTraP2, band interpolation and Boltzmann transport, 4 runs (10 atoms): from 17 s (8 bands, 60 irreducible k-points) to 22 s (8 bands, 1,272 irreducible k-points) on 4 vCPUs (Intel Xeon), summing to 75 s.", "Together these used 56 vCPU-minutes."]}}